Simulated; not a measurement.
{"formula": "SmMn2Si2", "space_group": "I4/mmm", "property": "electric field gradients and quadrupole couplings", "method": {"name": "r²SCAN", "program": "our DFT code", "known_error": "In our tests on 74 crystals, none a known magnet or with a U, 83 quadrupole couplings lay typically 10% from the measured ones, but small ones can be far off, and in four salts with nearly degenerate d orbitals Fe's Mössbauer splittings were mostly 1.6 to 3 times too large."}, "notes": ["The gradients are for atoms at rest. Vzz is the tensor's principal value of largest size. A coupling is the size of eQVzz/h, for the isotope's tabulated quadrupole moment Q (Stone, IAEA, INDC(NDS)-0833, 2021).", "The gradients are those of the magnetic state, whose order, uneven filling of the orbitals or slight distortion can give a site a gradient or an asymmetry that the structure's symmetry forbids. Where it makes a site's atoms differ, the largest is given. An NQR line leaves out the hyperfine field of that order, which would split it.", "In our tests on five metals of lanthanides with 4f in the core, each relaxed in both codes, our DFT code's and VASP's gradients at atoms other than the lanthanide and Pt differed by up to a quarter, and small ones and their asymmetries by more.", "Any hyperfine field from the 4f moments of Sm is left out.", "The remaining notes are on the crystal's structure and ground state.", "Sm is calculated as trivalent, with its 4f electrons held in the core, so their moment and levels are left out. Its PAW file is pslibrary's, regenerated with an added f projector that was set by agreement with VASP.", "r²SCAN can give a metal moments that are too large, or that the real one lacks, and can choose the wrong order.", "r²SCAN's large moments on Mn made several metals' volumes over 5% too large in our tests."], "caution": "Some of these results are doubtful; see the notes after them.", "structure": {"cell": {"a": 4.08, "c": 10.419}, "sites": [["Sm", "2a", 0, 0, 0], ["Mn", "4d", 0, 0.5, 0.25], ["Si", "4e", 0, 0, 0.3836]], "relaxed_in": "r²SCAN", "starting_structure": "a calculated one from the Materials Project"}, "values": {"sites": {"Sm": {"Vzz_1e21_V_per_m2": null}, "Mn": {"Vzz_1e21_V_per_m2": 0.06, "asymmetry": 0.0, "Vzz_axis": "along c", "isotope": "55Mn", "quadrupole_coupling_size_MHz": 0.514, "highest_NQR_line_MHz": 0.154}, "Si": {"Vzz_1e21_V_per_m2": 2.41, "asymmetry": 0.0}}}, "ground_state": {"method": "r²SCAN", "program": "our DFT code", "energy_above_hull_meV_per_atom": 0, "magnetic_order_without_4f_moments": "antiferromagnetic"}, "notes_on_the_results": {"notes": ["In 10²¹ V/m², Vzz comes out as −1.82 (asymmetry 0.00) at Sm. That isn't given as a value, since the 4f electrons are frozen as a round shell, which leaves out their own gradient.", "By Löwdin's projections, Mn's d orbitals hold 5.67 electrons, and dxy + dx²−y² − (dxz + dyz)/2 − dz² is −0.05, with z along the axis of Vzz. These counts move charge from anions to cations, so they compare only between sites with like neighbours, and to about 0.03 electron. A positive imbalance makes Vzz more positive, but uneven p orbitals, which aren't counted, often outweigh it.", "At Si, a coarser mesh of k-points may change the gradient by up to a quarter, or by 0.04 × 10²¹ V/m² where it is small."]}, "run_times": {"this_property": ["Our DFT code, r²SCAN single point with electric field gradients (5 atoms, 4,608 k-points, spin-polarised): 30 s on 16 vCPUs (AMD EPYC).", "Our DFT code, r²SCAN single point with electric field gradients (5 atoms, 2,048 k-points, spin-polarised): 45 s on 4 vCPUs (AMD EPYC).", "Our DFT code, r²SCAN single point (5 atoms, 972 k-points, spin-polarised): 33 s on 4 vCPUs (AMD EPYC).", "Together these used 13 vCPU-minutes."]}}